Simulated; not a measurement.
{"formula": "YSbSe3", "space_group": "P2_1/m", "property": "point defect", "of": {"defect": "Sn on Sb's site"}, "method": {"name": "HSE06 supercell at one k-point, with the atoms held where r²SCAN+rVV10 left them after a search in PBEsol, and corrected for its size", "program": "VASP 6.6.1, with our DFT code for the band gap and the permittivities, and pydefect 0.10.1 for the correction"}, "notes": ["Charges from +1 to −1 were calculated, in a supercell of 50 atoms whose images lie 10.9 Å apart. There, at one mean-value k-point, away from Γ, VASP relaxed nine defect structures with PBEsol, and then, with r²SCAN+rVV10, the best at each charge that the defect held. A relaxation stops, often at its first step in the second functional, once it is predicted to gain under 4 meV more in the first or 8 meV in the second, and that gain is counted. One that runs out of steps may have up to 50 meV left. The size correction (after Kumagai and Oba) uses a static permittivity of 8 to 28 by axis.", "Only the nearest neighbours are listed, so longer bonds may be left out.", "The remaining notes are on the crystal's structure and ground state.", "Without spin–orbit coupling, a narrow gap in r²SCAN+rVV10 of a compound of Sb, Te, Hg or Tl can be too wide as well as too narrow."], "caution": "Some of these results are doubtful; see the notes after them.", "values": {"host_band_gap_eV": 1.33, "stable_charges": [1, 0, -1], "transition_levels": [{"charges": "+1/0", "above_valence_band_eV": 0.15, "below_conduction_band_eV": 1.19}, {"charges": "0/-1", "above_valence_band_eV": 0.34, "below_conduction_band_eV": 1.0}]}, "structure": {"cell": {"a": 7.237, "b": 4.044, "c": 9.69, "beta": 90.37}, "sites": [["Y", "2e", 0.0745, 0.25, 0.1839], ["Sb", "2e", 0.4128, 0.25, 0.7979], ["Se", "2e", 0.1, 0.25, 0.6569], ["Se", "2e", 0.4211, 0.25, 0.3424], ["Se", "2e", 0.7718, 0.25, 0.9921]], "relaxed_in": "r²SCAN+rVV10", "starting_structure": "a calculated one from the Alexandria database"}, "ground_state": {"method": "r²SCAN+rVV10", "program": "our DFT code", "energy_above_hull_meV_per_atom": 30, "magnetic_order": "none"}, "notes_on_the_results": {"notes": ["VASP then ran HSE06 on three of the defect's structures and on the perfect cell, with the atoms held. Those are the states that were stable in r²SCAN or might become so, and the hybrid hasn't tested any other charge. The valence-band top is the perfect cell's highest level, moved by r²SCAN's step from its k-point to the true top, and the gap of 1.3 eV is HSE06's by our DFT code. These values leave out spin–orbit coupling, which narrows the ground state's gap by 0.05 eV.", "As the Fermi level rises through the gap, the defect's charge goes from +1 to 0, then −1. (+1/0) lies 0.15 eV above the valence-band top and 1.19 eV below the conduction-band bottom. (0/−1) lies 0.34 eV above the valence-band top and 1.00 eV below the conduction-band bottom.", "Counting from the valence-band top, the study from r²SCAN+rVV10's energies, in the same gap, has (+1/0) at 0.12 eV; (0/−1) at 0.33 eV.", "At a charge of −1, it has 6 Se at 2.78 to 3.20 Å, where Sb had 6 Se at 2.64 to 3.20 Å. At a charge of 0, with one unpaired electron and 44% of the atoms' spin on one Sn and one Se, it has 6 Se at 2.67 to 3.18 Å, where Sb had 6 Se at 2.64 to 3.20 Å. At a charge of +1, it has 6 Se at 2.62 to 3.06 Å, where Sb had 6 Se at 2.64 to 3.20 Å.", "The charge 0 is stable by only 0.10 eV, which is within this method's error, so it may not be stable at all."], "on_the_method": {"known_error": "Twenty donors' levels were 0.13 eV from measured ones on average, but the eight deeper than 0.1 eV were 0.3 off and the worst 1.2."}}, "run_times": {"this_property": ["Our DFT code, r²SCAN single point, 2 runs (10 atoms): 13 s (36 k-points) and 20 s (140 k-points) on 4 vCPUs (AMD EPYC).", "Our DFT code, r²SCAN single point with band energies (10 atoms, 36 k-points, bands at 86 k-points): 12 s on 16 vCPUs (AMD EPYC).", "Our DFT code, r²SCAN single point with band energies, 2 runs (10 atoms, 36 k-points): 12 s (bands at 22 k-points) and 22 s (bands at 29 k-points) on 4 vCPUs (AMD EPYC).", "Our DFT code, HSE06 single point with band energies (10 atoms, 72 k-points, bands at 3 k-points): 4.0 min on 16 vCPUs (Intel Xeon).", "Our DFT code, r²SCAN single point with band energies (10 atoms, 72 k-points, bands at 4 k-points): 11 s on 4 vCPUs (Intel Xeon 6975P-C).", "Our DFT code, r²SCAN DFPT Γ-point phonons, permittivity and Born charges with their ground state (10 atoms, 96 k-points, further k-points of its own for the field's response): 68 s on 16 vCPUs (AMD EPYC).", "pydefect, finite-size charge corrections, 10 runs: 2 to 3 s each on 4 vCPUs, summing to 21 s.", "Its runs, timed or not, include those on the perfect crystal, and the semilocal search for the defect's structures."]}}